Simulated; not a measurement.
{"formula": "Y3Cu2Ga7", "space_group": "R-3m", "property": "Bader charges", "method": {"name": "r²SCAN, with Bader's analysis of the density", "program": "our DFT code", "known_error": "In our tests on over 100 crystals, our DFT code's and VASP's mean charges of an element differed by 0.01 e in the median, and by about 0.3 e at most, in perchlorates, where our DFT code's match a calculation with all the electrons."}, "notes": ["Sites are numbered by element in the order of the structure's list, and are given only where an element's atoms differ by 0.05 e or more.", "A Bader charge is not an oxidation state: in a salt it's usually smaller, and in an alloy it also counts how the atoms share the space.", "Our own script averages the atoms' charges, and gives any maximum of the density on a bond between two like atoms of a non-metal or metalloid to those atoms.", "Electrons between the atoms, as in an electride, count as an atom's unless the density has a maximum there."], "caution": "The crystal's structure or ground state is in some doubt; see the notes after the results.", "structure": {"cell": {"a": 5.416, "c": 25.092}, "sites": [["Y", "3a", 0, 0, 0], ["Y", "6c", 0, 0, 0.1418], ["Cu", "6c", 0, 0, 0.3367], ["Ga", "3b", 0, 0, 0.5], ["Ga", "18h", 0.1619, 0.8381, 0.2541]], "relaxed_in": "r²SCAN", "starting_structure": "a calculated one from the Alexandria database"}, "values": {"mean_charges_e": {"Y": 1.49, "Cu": -0.45, "Ga": -0.51}, "charges_of_unlike_sites_e": {"Y1": 1.61, "Y2": 1.42}, "mean_basin_volumes_Å3": {"Y": 16.6, "Cu": 15.3, "Ga": 18.9}}, "ground_state": {"method": "r²SCAN", "program": "our DFT code", "energy_above_hull_meV_per_atom": 85, "magnetic_order": "none"}, "notes_on_the_results": {"notes": ["The remaining notes are on the crystal's structure and ground state.", "Another structure of this formula, one from Alexandria in space group Cmmm, lies 37 meV per atom below the crystal."]}, "run_times": {"this_property": ["Our DFT code, r²SCAN single point with Bader charges (12 atoms, 500 k-points): 51 s on 4 vCPUs (Intel Xeon)."]}}